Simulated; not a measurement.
{"formula": "MgGa2S4", "space_group": "C2/c", "property": "permittivity and refractive index", "units": {}, "notes": ["The starting structure is a calculated one from the Materials Project, with 42 atoms in the primitive cell.", "A method without structure_from relaxed the crystal itself. Its time sums all of its runs on this crystal, with any search of magnetic orders. A method with structure_from starts from that ground state, whose runs its time leaves out, and so does one with relaxed_again_from, which then relaxes the crystal by its own method. Runs on elements and free atoms, which many crystals share, are mostly left out too. Machines differ, so like runs' times can differ severalfold. K-points are counted before symmetry."], "notes_on_several_methods": [{"methods": ["B3LYP", "HSE06, on the structure from HSE06", "HSE06+D3", "HSEsol", "PBE0", "r²SCAN0", "r²SCANh"], "note": "The force constants come from a coarser k-mesh than usual, and are corrected by the change that r²SCAN shows between the two."}, {"methods": ["B3LYP", "HSE06", "HSE06+D3", "HSEsol", "PBE0", "r²SCAN0", "r²SCANh"], "note": "Those differ slightly, which adds to the error of any difference between the runs, and can by itself fail a check."}], "caution": "Some of these results are doubtful; see the notes after them.", "calculated": {"the local density approximation": [{"method": "LDA", "program": "dft", "structure_from": "LDA", "calculation": "the dielectric response", "qualified_as": {"refractive index": "of the electrons alone, at long wavelengths", "birefringence": "of the electrons alone, at long wavelengths; in size"}, "caution": "Some of these results are doubtful; see the notes after them.", "values": {"static permittivity": 10.1, "electronic permittivity": 6.07, "refractive index": 2.46, "birefringence": 0.061}, "details": {"static permittivity": "a mean over directions, with 10.4 along a, 10.1 across it in the plane of a and b, and 9.83 normal to that of the calculated C2/c cell", "electronic permittivity": "a mean over directions, with 5.98 along a, 5.98 across it in the plane of a and b, and 6.24 normal to that of the calculated C2/c cell", "refractive index": "a mean over directions, with 2.45 along a, 2.45 across it in the plane of a and b, and 2.5 normal to that of the calculated C2/c cell"}, "vCPU_hours": 1.5, "longest_run": "LDA DFPT Γ-point phonons, permittivity and Born charges with their ground state (42 atoms, 20 k-points, 20-point k-mesh for the density and further k-points of its own for the field's response): 5.6 min on 16 vCPUs (AMD EPYC)"}], "GGAs": [{"method": "BLYP", "program": "dft", "structure_from": "BLYP", "calculation": "the dielectric response", "qualified_as": {"refractive index": "of the electrons alone, at long wavelengths", "birefringence": "of the electrons alone, at long wavelengths; in size"}, "caution": "Some of these results are doubtful; see the notes after them.", "values": {"static permittivity": 11.0, "electronic permittivity": 5.55, "refractive index": 2.36, "birefringence": 0.126}, "details": {"static permittivity": "a mean over directions, with 11.2 along a, 11.3 across it in the plane of a and b, and 10.4 normal to that of the calculated C2/c cell", "electronic permittivity": "a mean over directions, with 5.23 along a, 5.64 across it in the plane of a and b, and 5.78 normal to that of the calculated C2/c cell", "refractive index": "a mean over directions, with 2.29 along a, 2.37 across it in the plane of a and b, and 2.4 normal to that of the calculated C2/c cell"}, "vCPU_hours": 1.4, "longest_run": "BLYP DFPT Γ-point phonons, permittivity and Born charges with their ground state (42 atoms, 16 k-points, 16-point k-mesh for the density and further k-points of its own for the field's response): 5.1 min on 16 vCPUs (AMD EPYC)"}, {"method": "PBE", "program": "dft", "structure_from": "PBE", "calculation": "the dielectric response", "qualified_as": {"refractive index": "of the electrons alone, at long wavelengths", "birefringence": "of the electrons alone, at long wavelengths; in size"}, "caution": "Some of these results are doubtful; see the notes after them.", "values": {"static permittivity": 10.2, "electronic permittivity": 5.6, "refractive index": 2.37, "birefringence": 0.1}, "details": {"static permittivity": "a mean over directions, with 10.3 along a, 10.4 across it in the plane of a and b, and 9.87 normal to that of the calculated C2/c cell", "electronic permittivity": "a mean over directions, with 5.35 along a, 5.65 across it in the plane of a and b, and 5.81 normal to that of the calculated C2/c cell", "refractive index": "a mean over directions, with 2.31 along a, 2.38 across it in the plane of a and b, and 2.41 normal to that of the calculated C2/c cell"}, "vCPU_hours": 19, "longest_run": "PBE DFPT Γ-point phonons, permittivity and Born charges with their ground state (42 atoms, 20 k-points, 128-point k-mesh for the field's response in a reduced basis): 72 min on 16 vCPUs (AMD EPYC)"}, {"method": "PBEsol", "program": "dft", "structure_from": "PBEsol", "calculation": "the dielectric response", "qualified_as": {"refractive index": "of the electrons alone, at long wavelengths", "birefringence": "of the electrons alone, at long wavelengths; in size"}, "values": {"static permittivity": 10.1, "electronic permittivity": 5.85, "refractive index": 2.42, "birefringence": 0.0746}, "details": {"static permittivity": "a mean over directions, with 10.2 along a, 10.2 across it in the plane of a and b, and 9.78 normal to that of the calculated C2/c cell", "electronic permittivity": "a mean over directions, with 5.68 along a, 5.83 across it in the plane of a and b, and 6.04 normal to that of the calculated C2/c cell", "refractive index": "a mean over directions, with 2.38 along a, 2.41 across it in the plane of a and b, and 2.46 normal to that of the calculated C2/c cell"}, "vCPU_hours": 1.4, "longest_run": "PBEsol DFPT Γ-point phonons, permittivity and Born charges with their ground state (42 atoms, 20 k-points, 20-point k-mesh for the density and further k-points of its own for the field's response): 5.3 min on 16 vCPUs (AMD EPYC)"}, {"method": "PBEsol", "program": "dft", "structure_from": "r²SCAN", "calculation": "the electrons' response", "qualified_as": {"electronic permittivity": "on the structure from r²SCAN", "refractive index": "on the structure from r²SCAN, of the electrons alone, at long wavelengths", "birefringence": "on the structure from r²SCAN, of the electrons alone, at long wavelengths; in size"}, "values": {"electronic permittivity": 5.76, "refractive index": 2.4, "birefringence": 0.0906}, "details": {"electronic permittivity": "a mean over directions, with 5.53 along a, 5.79 across it in the plane of a and b, and 5.96 normal to that of the calculated C2/c cell", "refractive index": "a mean over directions, with 2.35 along a, 2.41 across it in the plane of a and b, and 2.44 normal to that of the calculated C2/c cell"}, "vCPU_hours": 0.78, "longest_run": "PBEsol DFPT permittivity and Born charges with their ground state (42 atoms, 20 k-points, 20-point k-mesh for the density and further k-points of its own for the field's response): 2.8 min on 16 vCPUs (AMD EPYC)"}, {"method": "revPBE", "program": "dft", "structure_from": "revPBE", "calculation": "the dielectric response", "qualified_as": {"refractive index": "of the electrons alone, at long wavelengths", "birefringence": "of the electrons alone, at long wavelengths; in size"}, "caution": "Some of these results are doubtful; see the notes after them.", "values": {"static permittivity": 10.3, "electronic permittivity": 5.39, "refractive index": 2.32, "birefringence": 0.125}, "details": {"static permittivity": "a mean over directions, with 10.4 along a, 10.6 across it in the plane of a and b, and 9.88 normal to that of the calculated C2/c cell", "electronic permittivity": "a mean over directions, with 5.07 along a, 5.48 across it in the plane of a and b, and 5.61 normal to that of the calculated C2/c cell", "refractive index": "a mean over directions, with 2.25 along a, 2.34 across it in the plane of a and b, and 2.37 normal to that of the calculated C2/c cell"}, "vCPU_hours": 3.6, "longest_run": "revPBE DFPT Γ-point phonons, permittivity and Born charges with their ground state (42 atoms, 16 k-points, 16-point k-mesh for the density and further k-points of its own for the field's response): 14 min on 16 vCPUs (Intel Xeon)"}, {"method": "RPBE", "program": "dft", "structure_from": "RPBE", "calculation": "the dielectric response", "qualified_as": {"refractive index": "of the electrons alone, at long wavelengths", "birefringence": "of the electrons alone, at long wavelengths; in size"}, "caution": "Some of these results are doubtful; see the notes after them.", "values": {"static permittivity": 10.4, "electronic permittivity": 5.34, "refractive index": 2.31, "birefringence": 0.13}, "details": {"static permittivity": "a mean over directions, with 10.5 along a, 10.7 across it in the plane of a and b, and 9.92 normal to that of the calculated C2/c cell", "electronic permittivity": "a mean over directions, with 5.01 along a, 5.44 across it in the plane of a and b, and 5.57 normal to that of the calculated C2/c cell", "refractive index": "a mean over directions, with 2.24 along a, 2.33 across it in the plane of a and b, and 2.36 normal to that of the calculated C2/c cell"}, "vCPU_hours": 1.3, "longest_run": "RPBE DFPT Γ-point phonons, permittivity and Born charges with their ground state (42 atoms, 16 k-points, 16-point k-mesh for the density and further k-points of its own for the field's response): 5.0 min on 16 vCPUs (AMD EPYC)"}], "GGAs with dispersion forces": [{"method": "PBE+D3", "program": "dft", "structure_from": "PBE+D3", "calculation": "the dielectric response", "qualified_as": {"refractive index": "of the electrons alone, at long wavelengths", "birefringence": "of the electrons alone, at long wavelengths; in size"}, "caution": "Some of these results are doubtful; see the notes after them.", "values": {"static permittivity": 10.2, "electronic permittivity": 5.81, "refractive index": 2.41, "birefringence": 0.0635}, "details": {"static permittivity": "a mean over directions, with 10.6 along a, 10.2 across it in the plane of a and b, and 9.8 normal to that of the calculated C2/c cell", "electronic permittivity": "a mean over directions, with 5.69 along a, 5.76 across it in the plane of a and b, and 5.99 normal to that of the calculated C2/c cell", "refractive index": "a mean over directions, with 2.39 along a, 2.4 across it in the plane of a and b, and 2.45 normal to that of the calculated C2/c cell"}, "vCPU_hours": 23, "longest_run": "PBE+D3 DFPT Γ-point phonons, permittivity and Born charges with their ground state (42 atoms, 20 k-points, 128-point k-mesh for the field's response in a reduced basis): 85 min on 16 vCPUs (Intel Xeon)"}, {"method": "revPBE+D3", "program": "dft", "structure_from": "revPBE+D3", "calculation": "the dielectric response", "qualified_as": {"refractive index": "of the electrons alone, at long wavelengths", "birefringence": "of the electrons alone, at long wavelengths; in size"}, "caution": "Some of these results are doubtful; see the notes after them.", "values": {"static permittivity": 10.3, "electronic permittivity": 5.8, "refractive index": 2.41, "birefringence": 0.057}, "details": {"static permittivity": "a mean over directions, with 10.9 along a, 10.1 across it in the plane of a and b, and 9.72 normal to that of the calculated C2/c cell", "electronic permittivity": "a mean over directions, with 5.73 along a, 5.72 across it in the plane of a and b, and 5.96 normal to that of the calculated C2/c cell", "refractive index": "a mean over directions, with 2.39 along a, 2.39 across it in the plane of a and b, and 2.44 normal to that of the calculated C2/c cell"}, "vCPU_hours": 1.7, "longest_run": "revPBE+D3 DFPT Γ-point phonons, permittivity and Born charges with their ground state (42 atoms, 20 k-points, 20-point k-mesh for the density and further k-points of its own for the field's response): 6.5 min on 16 vCPUs (Intel Xeon)"}], "meta-GGAs": [{"method": "r²SCAN", "program": "dft", "structure_from": "r²SCAN", "calculation": "the dielectric response", "qualified_as": {"refractive index": "of the electrons alone, at long wavelengths", "birefringence": "of the electrons alone, at long wavelengths; in size"}, "values": {"static permittivity": 9.27, "electronic permittivity": 5.15, "refractive index": 2.27, "birefringence": 0.0782}, "details": {"static permittivity": "a mean over directions, with 9.23 along a, 9.53 across it in the plane of a and b, and 9.06 normal to that of the calculated C2/c cell", "electronic permittivity": "a mean over directions, with 4.96 along a, 5.17 across it in the plane of a and b, and 5.31 normal to that of the calculated C2/c cell", "refractive index": "a mean over directions, with 2.23 along a, 2.27 across it in the plane of a and b, and 2.3 normal to that of the calculated C2/c cell"}, "vCPU_hours": 1.6, "longest_run": "r²SCAN DFPT Γ-point phonons, permittivity and Born charges with their ground state (42 atoms, 20 k-points, 20-point k-mesh for the density and further k-points of its own for the field's response): 6.0 min on 16 vCPUs (Intel Xeon)"}, {"method": "r²SCAN", "program": "dft", "structure_from": "r²SCAN+rVV10", "calculation": "the dielectric response", "qualified_as": {"refractive index": "of the electrons alone, at long wavelengths", "birefringence": "of the electrons alone, at long wavelengths; in size"}, "values": {"electronic permittivity": 5.22, "refractive index": 2.29, "birefringence": 0.0658}, "details": {"electronic permittivity": "a mean over directions, with 5.07 along a, 5.22 across it in the plane of a and b, and 5.37 normal to that of the calculated C2/c cell", "refractive index": "a mean over directions, with 2.25 along a, 2.28 across it in the plane of a and b, and 2.32 normal to that of the calculated C2/c cell"}, "vCPU_hours": 3.5, "longest_run": "r²SCAN+rVV10 finite-difference Γ-point phonons with their ground state (42 atoms, 20 k-points): 11 min on 16 vCPUs (AMD EPYC)", "time_is_shared_with": ["r²SCAN+rVV10"]}, {"method": "r²SCAN", "program": "dft", "structure_from": "r²SCAN+D4", "calculation": "the dielectric response", "qualified_as": {"refractive index": "of the electrons alone, at long wavelengths", "birefringence": "of the electrons alone, at long wavelengths; in size"}, "values": {"electronic permittivity": 5.21, "refractive index": 2.28, "birefringence": 0.0672}, "details": {"electronic permittivity": "a mean over directions, with 5.06 along a, 5.21 across it in the plane of a and b, and 5.36 normal to that of the calculated C2/c cell", "refractive index": "a mean over directions, with 2.25 along a, 2.28 across it in the plane of a and b, and 2.32 normal to that of the calculated C2/c cell"}, "vCPU_hours": 4.5, "longest_run": "r²SCAN+D4 finite-difference Γ-point phonons with their ground state (42 atoms, 20 k-points): 15 min on 16 vCPUs (Intel Xeon)", "time_is_shared_with": ["r²SCAN+D4"]}, {"method": "r²SCAN with independent particles and r²SCAN's gap", "program": "dft", "structure_from": "r²SCAN", "calculation": "an absorption spectrum", "qualified_as": {"electronic permittivity": "a mean over directions"}, "values": {"electronic permittivity": 5.57}, "vCPU_hours": 5.6, "longest_run": "r²SCAN single point with independent-particle optics (42 atoms, 20 k-points, 167 empty bands): 21 min on 16 vCPUs (AMD EPYC)", "time_is_shared_with": ["r²SCAN with independent particles and r²SCAN's gap, at 589 nm", "r²SCAN with independent particles and r²SCAN's gap, at long wavelengths"]}, {"method": "r²SCAN with independent particles and r²SCAN's gap, at 589 nm", "program": "dft", "structure_from": "r²SCAN", "calculation": "an absorption spectrum", "qualified_as": {"refractive index": "a mean over directions", "birefringence": "in size"}, "values": {"refractive index": 2.49, "birefringence": 0.0746}, "vCPU_hours": 5.6, "longest_run": "r²SCAN single point with independent-particle optics (42 atoms, 20 k-points, 167 empty bands): 21 min on 16 vCPUs (AMD EPYC)", "time_is_shared_with": ["r²SCAN with independent particles and r²SCAN's gap", "r²SCAN with independent particles and r²SCAN's gap, at long wavelengths"]}, {"method": "r²SCAN with independent particles and r²SCAN's gap, at long wavelengths", "program": "dft", "structure_from": "r²SCAN", "calculation": "an absorption spectrum", "qualified_as": {"refractive index": "a mean over directions", "birefringence": "in size"}, "values": {"refractive index": 2.36, "birefringence": 0.061}, "vCPU_hours": 5.6, "longest_run": "r²SCAN single point with independent-particle optics (42 atoms, 20 k-points, 167 empty bands): 21 min on 16 vCPUs (AMD EPYC)", "time_is_shared_with": ["r²SCAN with independent particles and r²SCAN's gap", "r²SCAN with independent particles and r²SCAN's gap, at 589 nm"]}, {"method": "r²SCAN+D3", "program": "dft", "structure_from": "r²SCAN+D3", "calculation": "the dielectric response", "qualified_as": {"refractive index": "of the electrons alone, at long wavelengths", "birefringence": "of the electrons alone, at long wavelengths; in size"}, "caution": "Some of these results are doubtful; see the notes after them.", "values": {"static permittivity": 9.24, "electronic permittivity": 5.22, "refractive index": 2.28, "birefringence": 0.0654}, "details": {"static permittivity": "a mean over directions, with 9.26 along a, 9.44 across it in the plane of a and b, and 9.02 normal to that of the calculated C2/c cell", "electronic permittivity": "a mean over directions, with 5.07 along a, 5.22 across it in the plane of a and b, and 5.37 normal to that of the calculated C2/c cell", "refractive index": "a mean over directions, with 2.25 along a, 2.28 across it in the plane of a and b, and 2.32 normal to that of the calculated C2/c cell"}, "vCPU_hours": 1.3, "longest_run": "r²SCAN+D3 DFPT Γ-point phonons, permittivity and Born charges with their ground state (42 atoms, 20 k-points, 20-point k-mesh for the density and further k-points of its own for the field's response): 5.0 min on 16 vCPUs (AMD EPYC)"}, {"method": "r²SCAN+D4", "program": "dft", "structure_from": "r²SCAN+D4", "calculation": "the dielectric response", "values": {"static permittivity": 9.25}, "details": {"static permittivity": "a mean over directions, with 9.25 along a, 9.46 across it in the plane of a and b, and 9.03 normal to that of the calculated C2/c cell"}, "vCPU_hours": 4.5, "longest_run": "r²SCAN+D4 finite-difference Γ-point phonons with their ground state (42 atoms, 20 k-points): 15 min on 16 vCPUs (Intel Xeon)", "time_is_shared_with": ["r²SCAN"]}, {"method": "r²SCAN+rVV10", "program": "dft", "structure_from": "r²SCAN+rVV10", "calculation": "the dielectric response", "values": {"static permittivity": 9.3}, "details": {"static permittivity": "a mean over directions, with 9.33 along a, 9.49 across it in the plane of a and b, and 9.07 normal to that of the calculated C2/c cell"}, "vCPU_hours": 3.5, "longest_run": "r²SCAN+rVV10 finite-difference Γ-point phonons with their ground state (42 atoms, 20 k-points): 11 min on 16 vCPUs (AMD EPYC)", "time_is_shared_with": ["r²SCAN"]}], "hybrid functionals": [{"method": "B3LYP", "program": "dft", "structure_from": "B3LYP", "calculation": "the dielectric response", "qualified_as": {"refractive index": "of the electrons alone, at long wavelengths", "birefringence": "of the electrons alone, at long wavelengths; in size"}, "caution": "Some of these results are doubtful; see the notes after them.", "values": {"static permittivity": 9.73, "electronic permittivity": 4.92, "refractive index": 2.22, "birefringence": 0.1}, "details": {"static permittivity": "a mean over directions, with 9.79 along a, 10.1 across it in the plane of a and b, and 9.3 normal to that of the calculated C2/c cell", "electronic permittivity": "a mean over directions, with 4.68 along a, 4.99 across it in the plane of a and b, and 5.1 normal to that of the calculated C2/c cell", "refractive index": "a mean over directions, with 2.16 along a, 2.23 across it in the plane of a and b, and 2.26 normal to that of the calculated C2/c cell"}, "vCPU_hours": 179, "longest_run": "B3LYP DFPT Γ-point phonons with their ground state (42 atoms, 6 k-points): 5.2 h on 32 vCPUs (Intel Xeon)"}, {"method": "HSE06", "program": "dft", "structure_from": "HSE06", "calculation": "the dielectric response", "qualified_as": {"refractive index": "of the electrons alone, at long wavelengths", "birefringence": "of the electrons alone, at long wavelengths; in size"}, "caution": "Some of these results are doubtful; see the notes after them.", "values": {"static permittivity": 9.17, "electronic permittivity": 4.96, "refractive index": 2.23, "birefringence": 0.0846}, "details": {"static permittivity": "a mean over directions, with 9.18 along a, 9.43 across it in the plane of a and b, and 8.89 normal to that of the calculated C2/c cell", "electronic permittivity": "a mean over directions, with 4.76 along a, 5 across it in the plane of a and b, and 5.12 normal to that of the calculated C2/c cell", "refractive index": "a mean over directions, with 2.18 along a, 2.24 across it in the plane of a and b, and 2.26 normal to that of the calculated C2/c cell"}, "vCPU_hours": 29, "longest_run": "HSE06 DFPT permittivity and Born charges with their ground state (42 atoms, 9 k-points): 28 min on 32 vCPUs (AMD EPYC)"}, {"method": "HSE06", "program": "dft", "structure_from": "r²SCAN", "calculation": "the electrons' response", "qualified_as": {"electronic permittivity": "on the structure from r²SCAN", "refractive index": "on the structure from r²SCAN, of the electrons alone, at long wavelengths", "birefringence": "on the structure from r²SCAN, of the electrons alone, at long wavelengths; in size"}, "caution": "Some of these results are doubtful; see the notes after them.", "values": {"electronic permittivity": 5.0, "refractive index": 2.24, "birefringence": 0.0758}, "details": {"electronic permittivity": "a mean over directions, with 4.82 along a, 5.03 across it in the plane of a and b, and 5.15 normal to that of the calculated C2/c cell", "refractive index": "a mean over directions, with 2.2 along a, 2.24 across it in the plane of a and b, and 2.27 normal to that of the calculated C2/c cell"}, "vCPU_hours": 19, "longest_run": "HSE06 DFPT permittivity and Born charges with their ground state (42 atoms, 9 k-points): 32 min on 32 vCPUs (AMD EPYC)"}, {"method": "HSE06+D3", "program": "dft", "structure_from": "HSE06+D3", "calculation": "the dielectric response", "qualified_as": {"refractive index": "of the electrons alone, at long wavelengths", "birefringence": "of the electrons alone, at long wavelengths; in size"}, "caution": "Some of these results are doubtful; see the notes after them.", "values": {"static permittivity": 9.11, "electronic permittivity": 5.15, "refractive index": 2.27, "birefringence": 0.0545}, "details": {"static permittivity": "a mean over directions, with 9.31 along a, 9.21 across it in the plane of a and b, and 8.82 normal to that of the calculated C2/c cell", "electronic permittivity": "a mean over directions, with 5.04 along a, 5.13 across it in the plane of a and b, and 5.28 normal to that of the calculated C2/c cell", "refractive index": "a mean over directions, with 2.24 along a, 2.26 across it in the plane of a and b, and 2.3 normal to that of the calculated C2/c cell"}, "vCPU_hours": 35, "longest_run": "HSE06 DFPT permittivity and Born charges with their ground state (42 atoms, 9 k-points): 42 min on 32 vCPUs (AMD EPYC)"}, {"method": "HSEsol", "program": "dft", "structure_from": "HSEsol", "calculation": "the dielectric response", "qualified_as": {"refractive index": "of the electrons alone, at long wavelengths", "birefringence": "of the electrons alone, at long wavelengths; in size"}, "caution": "Some of these results are doubtful; see the notes after them.", "values": {"static permittivity": 9.09, "electronic permittivity": 5.11, "refractive index": 2.26, "birefringence": 0.0697}, "details": {"static permittivity": "a mean over directions, with 9.15 along a, 9.28 across it in the plane of a and b, and 8.84 normal to that of the calculated C2/c cell", "electronic permittivity": "a mean over directions, with 4.94 along a, 5.13 across it in the plane of a and b, and 5.26 normal to that of the calculated C2/c cell", "refractive index": "a mean over directions, with 2.22 along a, 2.26 across it in the plane of a and b, and 2.29 normal to that of the calculated C2/c cell"}, "vCPU_hours": 165, "longest_run": "HSEsol DFPT Γ-point phonons with their ground state (42 atoms, 6 k-points): 3.4 h on 32 vCPUs (AMD EPYC)"}, {"method": "PBE0", "program": "dft", "structure_from": "PBE0", "calculation": "the dielectric response", "qualified_as": {"refractive index": "of the electrons alone, at long wavelengths", "birefringence": "of the electrons alone, at long wavelengths; in size"}, "caution": "Some of these results are doubtful; see the notes after them.", "values": {"static permittivity": 9.12, "electronic permittivity": 4.93, "refractive index": 2.22, "birefringence": 0.0836}, "details": {"static permittivity": "a mean over directions, with 9.13 along a, 9.38 across it in the plane of a and b, and 8.84 normal to that of the calculated C2/c cell", "electronic permittivity": "a mean over directions, with 4.72 along a, 4.97 across it in the plane of a and b, and 5.08 normal to that of the calculated C2/c cell", "refractive index": "a mean over directions, with 2.17 along a, 2.23 across it in the plane of a and b, and 2.25 normal to that of the calculated C2/c cell"}, "vCPU_hours": 206, "longest_run": "PBE0 DFPT Γ-point phonons with their ground state (42 atoms, 6 k-points): 6.0 h on 32 vCPUs (Intel Xeon)"}, {"method": "r²SCAN with independent particles and HSE06's gap", "program": "dft", "structure_from": "r²SCAN", "calculation": "an absorption spectrum", "qualified_as": {"electronic permittivity": "a mean over directions"}, "values": {"electronic permittivity": 5.21}, "vCPU_hours": 7.7, "longest_run": "r²SCAN single point with independent-particle optics (42 atoms, 20 k-points, 167 empty bands): 27 min on 16 vCPUs (AMD EPYC)", "time_is_shared_with": ["r²SCAN with independent particles and HSE06's gap, at 589 nm", "r²SCAN with independent particles and HSE06's gap, at long wavelengths"]}, {"method": "r²SCAN with independent particles and HSE06's gap, at 589 nm", "program": "dft", "structure_from": "r²SCAN", "calculation": "an absorption spectrum", "qualified_as": {"refractive index": "a mean over directions", "birefringence": "in size"}, "values": {"refractive index": 2.38, "birefringence": 0.065}, "vCPU_hours": 7.7, "longest_run": "r²SCAN single point with independent-particle optics (42 atoms, 20 k-points, 167 empty bands): 27 min on 16 vCPUs (AMD EPYC)", "time_is_shared_with": ["r²SCAN with independent particles and HSE06's gap", "r²SCAN with independent particles and HSE06's gap, at long wavelengths"]}, {"method": "r²SCAN with independent particles and HSE06's gap, at long wavelengths", "program": "dft", "structure_from": "r²SCAN", "calculation": "an absorption spectrum", "qualified_as": {"refractive index": "a mean over directions", "birefringence": "in size"}, "values": {"refractive index": 2.28, "birefringence": 0.0556}, "vCPU_hours": 7.7, "longest_run": "r²SCAN single point with independent-particle optics (42 atoms, 20 k-points, 167 empty bands): 27 min on 16 vCPUs (AMD EPYC)", "time_is_shared_with": ["r²SCAN with independent particles and HSE06's gap", "r²SCAN with independent particles and HSE06's gap, at 589 nm"]}, {"method": "r²SCAN0", "program": "dft", "structure_from": "r²SCAN0", "calculation": "the dielectric response", "qualified_as": {"refractive index": "of the electrons alone, at long wavelengths", "birefringence": "of the electrons alone, at long wavelengths; in size"}, "caution": "Some of these results are doubtful; see the notes after them.", "values": {"static permittivity": 8.77, "electronic permittivity": 4.78, "refractive index": 2.19, "birefringence": 0.0715}, "details": {"static permittivity": "a mean over directions, with 8.71 along a, 9.04 across it in the plane of a and b, and 8.56 normal to that of the calculated C2/c cell", "electronic permittivity": "a mean over directions, with 4.61 along a, 4.81 across it in the plane of a and b, and 4.92 normal to that of the calculated C2/c cell", "refractive index": "a mean over directions, with 2.15 along a, 2.19 across it in the plane of a and b, and 2.22 normal to that of the calculated C2/c cell"}, "vCPU_hours": 173, "longest_run": "r²SCAN0 DFPT Γ-point phonons with their ground state (42 atoms, 6 k-points): 5.0 h on 32 vCPUs (AMD EPYC)"}, {"method": "r²SCANh", "program": "dft", "structure_from": "r²SCANh", "calculation": "the dielectric response", "qualified_as": {"refractive index": "of the electrons alone, at long wavelengths", "birefringence": "of the electrons alone, at long wavelengths; in size"}, "caution": "Some of these results are doubtful; see the notes after them.", "values": {"static permittivity": 9.04, "electronic permittivity": 4.97, "refractive index": 2.23, "birefringence": 0.0754}, "details": {"static permittivity": "a mean over directions, with 8.98 along a, 9.3 across it in the plane of a and b, and 8.82 normal to that of the calculated C2/c cell", "electronic permittivity": "a mean over directions, with 4.79 along a, 5 across it in the plane of a and b, and 5.12 normal to that of the calculated C2/c cell", "refractive index": "a mean over directions, with 2.19 along a, 2.24 across it in the plane of a and b, and 2.26 normal to that of the calculated C2/c cell"}, "vCPU_hours": 151, "longest_run": "r²SCANh DFPT Γ-point phonons with their ground state (42 atoms, 6 k-points): 4.3 h on 32 vCPUs (AMD EPYC)"}], "GW and the Bethe–Salpeter equation": [{"method": "r²SCAN with independent particles and G₀W₀'s gap", "program": "dft", "structure_from": "r²SCAN", "calculation": "an absorption spectrum", "qualified_as": {"electronic permittivity": "a mean over directions"}, "values": {"electronic permittivity": 4.88}, "vCPU_hours": 11, "longest_run": "r²SCAN single point with independent-particle optics (42 atoms, 20 k-points, 167 empty bands): 24 min on 16 vCPUs (AMD EPYC)", "time_is_shared_with": ["r²SCAN with independent particles and G₀W₀'s gap, at 589 nm", "r²SCAN with independent particles and G₀W₀'s gap, at long wavelengths"]}, {"method": "r²SCAN with independent particles and G₀W₀'s gap, at 589 nm", "program": "dft", "structure_from": "r²SCAN", "calculation": "an absorption spectrum", "qualified_as": {"refractive index": "a mean over directions", "birefringence": "in size"}, "notes": ["A shift to G₀W₀'s gap, with no excitons to draw the absorption back down, tends to make the index and its dispersion too low, most where the gap is wide."], "values": {"refractive index": 2.28, "birefringence": 0.0575}, "vCPU_hours": 11, "longest_run": "r²SCAN single point with independent-particle optics (42 atoms, 20 k-points, 167 empty bands): 24 min on 16 vCPUs (AMD EPYC)", "time_is_shared_with": ["r²SCAN with independent particles and G₀W₀'s gap", "r²SCAN with independent particles and G₀W₀'s gap, at long wavelengths"]}, {"method": "r²SCAN with independent particles and G₀W₀'s gap, at long wavelengths", "program": "dft", "structure_from": "r²SCAN", "calculation": "an absorption spectrum", "qualified_as": {"refractive index": "a mean over directions", "birefringence": "in size"}, "notes": ["A shift to G₀W₀'s gap, with no excitons to draw the absorption back down, tends to make the index and its dispersion too low, most where the gap is wide."], "values": {"refractive index": 2.21, "birefringence": 0.0508}, "vCPU_hours": 11, "longest_run": "r²SCAN single point with independent-particle optics (42 atoms, 20 k-points, 167 empty bands): 24 min on 16 vCPUs (AMD EPYC)", "time_is_shared_with": ["r²SCAN with independent particles and G₀W₀'s gap", "r²SCAN with independent particles and G₀W₀'s gap, at 589 nm"]}]}, "notes_on_the_results": {"notes_on_several_methods": [{"methods": ["LDA", "BLYP", "PBE", "PBEsol, on the structure from PBEsol", "revPBE", "RPBE", "PBE+D3", "revPBE+D3", "r²SCAN, on the structure from r²SCAN", "r²SCAN+D3"], "note": "The k-mesh may be coarse for the vibrations. It wasn't refined further, since a small error in their forces would change the static permittivity by under 4%."}, {"methods": ["B3LYP", "HSE06", "HSE06+D3", "HSEsol", "PBE0", "r²SCAN0", "r²SCANh"], "note": "The field's k-mesh was a little too coarse. So the response is corrected by two thirds of the change that r²SCAN shows from that mesh to a converged one, since HSE06's electronic permittivity changed by about that share in our tests."}]}}